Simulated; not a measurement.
{"formula": "Cu2AsO4", "space_group": "P-1", "property": "electric field gradients and quadrupole couplings", "method": {"name": "r²SCAN+U (U = 3 eV on Cu)", "program": "dft", "known_error": "In our tests on 74 crystals, none a known magnet or with a U, 83 quadrupole couplings lay typically 10% from the measured ones, but small ones can be far off, and in four salts with nearly degenerate d orbitals Fe's Mössbauer splittings were mostly 1.6 to 3 times too large."}, "notes": ["The gradients are for atoms at rest. Vzz is the tensor's principal value of largest size. A coupling is the size of eQVzz/h, for the isotope's tabulated quadrupole moment Q (Stone, IAEA, INDC(NDS)-0833, 2021). A site's number counts its element's sites in the structure's order.", "The gradients are those of the magnetic state, whose order, uneven filling of the orbitals or slight distortion can give a site a gradient or an asymmetry that the structure's symmetry forbids. Where it makes a site's atoms differ, the largest is given. An NQR line leaves out the hyperfine field of that order, which would split it.", "The remaining notes are on the crystal's structure and ground state.", "In our tests on ten oxides and oxychlorides of divalent Cu, the gap in r²SCAN with a U missed measured ones by 0.4 eV on average, and was from 1.0 too narrow to 0.4 too wide.", "r²SCAN+U can choose the wrong magnetic order, or give one to a crystal that really has none."], "caution": "Some of these results are doubtful; see the notes after them.", "values": {"sites": {"Cu1": {"Vzz_1e21_V_per_m2": -15.0, "asymmetry": 0.16, "Vzz_axis": "at 77° to its shortest bond (to O)", "isotope": "63Cu", "quadrupole_coupling_size_MHz": 79.8, "highest_NQR_line_MHz": 40.1}, "Cu2": {"Vzz_1e21_V_per_m2": 22.4, "asymmetry": 0.17, "Vzz_axis": "towards a neighbouring O", "isotope": "63Cu", "quadrupole_coupling_size_MHz": 119, "highest_NQR_line_MHz": 60.0}, "Cu3": {"Vzz_1e21_V_per_m2": 6.89, "asymmetry": 0.92, "Vzz_axis": "at 86° to its shortest bond (to O)", "isotope": "63Cu", "quadrupole_coupling_size_MHz": 36.6, "highest_NQR_line_MHz": 20.7}, "Cu4": {"Vzz_1e21_V_per_m2": -9.13, "asymmetry": 0.6, "Vzz_axis": "towards a neighbouring O", "isotope": "63Cu", "quadrupole_coupling_size_MHz": 48.5, "highest_NQR_line_MHz": 25.7}, "As1": {"Vzz_1e21_V_per_m2": -4.72, "asymmetry": 0.64, "isotope": "75As", "quadrupole_coupling_size_MHz": 35.5, "highest_NQR_line_MHz": 18.9}, "As2": {"Vzz_1e21_V_per_m2": -6.38, "asymmetry": 0.74, "isotope": "75As", "quadrupole_coupling_size_MHz": 48.0, "highest_NQR_line_MHz": 26.1}, "O1": {"Vzz_1e21_V_per_m2": 11.6, "asymmetry": 0.59, "isotope": "17O", "quadrupole_coupling_size_MHz": 7.21, "highest_NQR_line_MHz": 2.04}, "O2": {"Vzz_1e21_V_per_m2": 14.8, "asymmetry": 0.16, "isotope": "17O", "quadrupole_coupling_size_MHz": 9.18, "highest_NQR_line_MHz": 2.74}, "O3": {"Vzz_1e21_V_per_m2": 11.6, "asymmetry": 0.83, "isotope": "17O", "quadrupole_coupling_size_MHz": 7.16, "highest_NQR_line_MHz": 1.95}, "O4": {"Vzz_1e21_V_per_m2": -12.1, "asymmetry": 0.89, "isotope": "17O", "quadrupole_coupling_size_MHz": 7.49, "highest_NQR_line_MHz": 2.02}, "O5": {"Vzz_1e21_V_per_m2": -11.6, "asymmetry": 0.86, "isotope": "17O", "quadrupole_coupling_size_MHz": 7.15, "highest_NQR_line_MHz": 1.93}, "O6": {"Vzz_1e21_V_per_m2": 11.3, "asymmetry": 0.69, "isotope": "17O", "quadrupole_coupling_size_MHz": 7.02, "highest_NQR_line_MHz": 1.96}, "O7": {"Vzz_1e21_V_per_m2": 12.6, "asymmetry": 0.59, "isotope": "17O", "quadrupole_coupling_size_MHz": 7.83, "highest_NQR_line_MHz": 2.22}, "O8": {"Vzz_1e21_V_per_m2": 13.1, "asymmetry": 0.53, "isotope": "17O", "quadrupole_coupling_size_MHz": 8.09, "highest_NQR_line_MHz": 2.31}}}, "structure": {"cell": {"a": 6.138, "b": 6.31, "c": 9.636, "alpha": 74.97, "beta": 84.39, "gamma": 78.72}, "sites": [["Cu", "2i", 0.0159, 0.118, 0.2305], ["Cu", "2i", 0.1927, 0.3497, 0.4397], ["Cu", "2i", 0.4505, 0.6088, 0.8665], ["Cu", "2i", 0.4516, 0.1608, 0.8588], ["As", "2i", 0.1069, 0.7049, 0.1149], ["As", "2i", 0.2922, 0.8038, 0.4953], ["O", "2i", 0.1188, 0.6527, 0.4529], ["O", "2i", 0.152, 0.2422, 0.8211], ["O", "2i", 0.146, 0.7016, 0.9378], ["O", "2i", 0.1886, 0.0686, 0.398], ["O", "2i", 0.2339, 0.9154, 0.1364], ["O", "2i", 0.2456, 0.4542, 0.2062], ["O", "2i", 0.2658, 0.7907, 0.6727], ["O", "2i", 0.4475, 0.2648, 0.5645]], "relaxed_in": "r²SCAN+U (U = 3 eV on Cu)", "starting_structure": "a guess, made by putting other elements into another crystal's structure, and relaxing or resizing it with learned potentials"}, "ground_state": {"method": "r²SCAN+U", "program": "dft", "energy_above_hull_meV_per_atom": 27, "magnetic_order": "antiferromagnetic"}, "notes_on_the_results": {"notes": ["By Löwdin's projections, Cu1's d orbitals hold 9.26 electrons, and dxy + dx²−y² − (dxz + dyz)/2 − dz² is −0.66, with z along the axis of Vzz; Cu2's d orbitals hold 9.23 electrons, and dxy + dx²−y² − (dxz + dyz)/2 − dz² is +0.71, with z along the axis of Vzz; Cu4's d orbitals hold 9.76 electrons, and dxy + dx²−y² − (dxz + dyz)/2 − dz² is +0.20, with z along the axis of Vzz. These counts move charge from anions to cations, so they compare only between sites with like neighbours, and to about 0.03 electron. A positive imbalance makes Vzz more positive, but uneven p orbitals, which aren't counted, often outweigh it.", "Where the asymmetry is near 1, Vzz's sign and axis say little.", "The remaining notes are on the crystal's structure and ground state.", "The crystal's relaxation moved far from the starting structure.", "The electrons with a U may settle in several states, and this is the lowest that a search found in this cell."]}, "run_times": {"this_property": ["r²SCAN+U single point with electric field gradients (56 atoms, 60 k-points, spin-polarised): 6.0 min on 16 vCPUs (AMD EPYC).", "r²SCAN+U single point (56 atoms, 60 k-points, spin-polarised): 7.4 min on 16 vCPUs (AMD EPYC).", "Together these used 3.6 vCPU-hours."]}}